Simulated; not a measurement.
{"formula": "K2CuGa3Se6", "space_group": "C2/c", "property": "Bader charges", "method": {"name": "r²SCAN+rVV10, with Bader's analysis of the density", "program": "our DFT code", "known_error": "In our tests on over 100 crystals, our DFT code's and VASP's mean charges of an element differed by 0.01 e in the median, and by about 0.3 e at most, in perchlorates, where our DFT code's match a calculation with all the electrons."}, "notes": ["Sites are numbered by element in the order of the structure's list, and are given only where an element's atoms differ by 0.05 e or more.", "A Bader charge is not an oxidation state: in a salt it's usually smaller, and in an alloy it also counts how the atoms share the space.", "Our own script averages the atoms' charges, and gives any maximum of the density on a bond between two like atoms of a non-metal or metalloid to those atoms.", "The remaining notes are on the crystal's structure and ground state.", "r²SCAN+rVV10 puts Cu's and Ag's filled d levels too high, so such a compound's gap is typically 0.6 to 1.1 eV too narrow, and can close."], "values": {"mean_charges_e": {"K": 0.82, "Cu": 0.4, "Ga": 1.08, "Se": -0.88}, "charges_of_unlike_sites_e": {"Se1": -0.97, "Se2": -0.84, "Se3": -0.83, "Se4": -0.84, "Se5": -0.83, "Se6": -0.97}, "mean_basin_volumes_Å3": {"K": 21.9, "Cu": 15.2, "Ga": 14.3, "Se": 34.6}}, "structure": {"cell": {"a": 10.986, "b": 11.01, "c": 20.649, "beta": 97.7}, "sites": [["K", "8f", 0.0861, 0.1924, 0.0811], ["K", "8f", 0.1706, 0.4331, 0.4187], ["Cu", "8f", 0.2505, 0.3129, 0.2501], ["Ga", "4e", 0, 0.0576, 0.25], ["Ga", "4e", 0, 0.5679, 0.25], ["Ga", "8f", 0.0336, 0.1874, 0.8817], ["Ga", "8f", 0.2173, 0.437, 0.6192], ["Se", "8f", 0.0867, 0.3003, 0.5484], ["Se", "8f", 0.1008, 0.4336, 0.1814], ["Se", "8f", 0.114, 0.0569, 0.6798], ["Se", "8f", 0.1349, 0.1922, 0.3186], ["Se", "8f", 0.1497, 0.3177, 0.82], ["Se", "8f", 0.1887, 0.0741, 0.9518]], "relaxed_in": "r²SCAN+rVV10", "starting_structure": "a measured one from the Crystallography Open Database"}, "ground_state": {"method": "r²SCAN+rVV10", "program": "our DFT code", "energy_above_hull_meV_per_atom": 0, "magnetic_order": "none"}, "run_times": {"this_property": ["Our DFT code, r²SCAN+rVV10 single point with Bader charges (48 atoms, 36 k-points): 3.1 min on 16 vCPUs (Intel Xeon)."]}}